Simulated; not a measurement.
{"formula": "Pd6Zn2P", "space_group": "P-62m", "property": "optical response and colour of a metal", "method": {"name": "r²SCAN", "program": "dft", "known_error": "In our tests on 21 metals, its reflectance near 633 nm missed the measured one by 4 percentage points in the median, but by 19 to 28 in copper, TiN and AuAl₂, and in an earlier test by 38 in VN."}, "notes": ["The spectrum is that of independent particles, without local fields or spin–orbit coupling. The free electrons' damping isn't calculated, but taken as 0.1 eV. The transitions between bands are smeared by 0.1 eV, and their lifetimes, which would smooth peaks and dips, are left out.", "A reflectance is a flat surface's at normal incidence, and the colour is that of its mirror reflection in daylight. They and ε are means over polarisations. The film is free-standing and has that mean ε, and the sunlight is AM1.5G. The sphere is far smaller than the wavelength, and a value for a range is a mean over photon energy.", "The lowest plasmon is taken as the first energy at which ε₁ rises through zero with an ε₂ under 2, or under 5 if that zero is sharp. The strongest peak of energy loss can lie far higher. Over 8 eV ε₁ often grazes zero, so the plasmon can be many eV wide, and another zero could have counted. Its energy hasn't been tested against measurement."], "structure": {"cell": {"a": 6.746, "c": 3.304}, "sites": [["Pd", "3f", 0.2488, 0, 0], ["Pd", "3g", 0.5973, 0, 0.5], ["Zn", "2c", "1/3", "2/3", 0], ["P", "1b", 0, 0, 0.5]], "relaxed_in": "r²SCAN", "starting_structure": "a calculated one from the Alexandria database"}, "values": {"unscreened_plasma_energy_of_free_electrons_eV": 4.46, "least_unscreened_plasma_energy_over_polarisations_eV": 4.2, "polarisation_of_plasmon_and_onset": "along c", "lowest_plasmon_eV": 14.99, "interband_onset_eV": null, "reflectance_percent": {"450 nm": 50, "550 nm": 51, "633 nm": 55, "650 nm": 56}, "permittivity_at_633_nm": {"ε1": -4.4, "ε2": 14}, "interband_ε2": {"0.5 eV": 100, "0.75 eV": 69, "1 eV": 31, "1.25 eV": 21, "1.5 eV": 15, "2 eV": 13, "3 eV": 9.3, "5 eV": 5.8}, "plasmonic_quality_−ε1/ε2_at_633_nm": 0.32, "colour_CIELAB": {"L*": 77, "a*": 1, "b*": 3, "C*": 3}, "sunlight_absorbed_by_an_opaque_piece_percent": 37, "daylight_through_a_10_nm_film_percent": 32, "width_of_hyperbolic_range_eV": 0.0, "absorption_of_a_small_sphere_in_water_um2_per_um3": {"400 to 700 nm": 22, "700 to 1350 nm": 6.0}, "mean_interband_ε2_from_800_to_2500_nm": 43}, "ground_state": {"method": "r²SCAN", "program": "dft", "energy_above_hull_meV_per_atom": 56, "magnetic_order": "none"}, "notes_on_the_results": {"notes": ["The free electrons' plasma energy is 4.46 eV (4.2 across c and 4.9 along c). The plasmon is given for light polarised along c, where the crystal conducts best. That polarisation's ε₁ first rises through zero at 3.79 eV, but with an ε₂ of 6.4 that is too damped to count as a plasmon. The lowest zero that is sharp, or has little loss, is the plasmon at 14.99 eV.", "For light polarised along c, the ε₂ of the transitions between bands is already over 1 at 0.3 eV, the lowest energy that is looked at, so no onset is given. A clear window, in which it stays under 1 just above the plasmon, is looked for only where the plasmon lies under 5 eV.", "The absorption of a small sphere of it in water has no strong, clear peak between 0.5 and 5 eV, but rises to 68 μm² per μm³ by 5 eV. The sphere's plasmon needs ε₁ near −3.5 and a small ε₂.", "From 3.79 eV to 5.50 eV, ε₁ is negative for one polarisation and positive for another, and that is the widest of several such stretches. But to count as hyperbolic it has to be larger in size than ε₂ in both, and no such range is 0.05 eV wide. Within that stretch it comes nearest at 4.17 eV, where ε is −1.5 + 7.4i across c and 1.3 + 6.1i along c."]}, "run_times": {"this_property": ["r²SCAN single point with independent-particle optics (9 atoms, 637 k-points, 142 bands, k·p interpolation between the k-points): 2.5 min on 4 vCPUs (Intel Xeon)."]}}